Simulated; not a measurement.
{"formula": "Ti13Ir8Al9", "space_group": "R3m", "property": "electric field gradients and quadrupole couplings", "method": {"name": "r²SCAN", "program": "dft", "known_error": "These runs use the DFT code's usual PAW data, as the ground state did."}, "notes": ["The gradients are for atoms at rest. Vzz is the tensor's principal value of largest size. A coupling is the size of eQVzz/h, for the isotope's tabulated quadrupole moment Q (Stone, IAEA, INDC(NDS)-0833, 2021). A site's number counts its element's sites in the structure's order.", "Spin–orbit coupling is left out, which can move the gradients at and beside Ir. In our tests it moved some heavy elements' by next to nothing, and Bi's in Bi₂Se₃ by over half.", "The gradients are those of the magnetic state, whose order, uneven filling of the orbitals or slight distortion can give a site a gradient or an asymmetry that the structure's symmetry forbids. Where it makes a site's atoms differ, the largest is given. An NQR line leaves out the hyperfine field of that order, which would split it.", "The remaining notes are on the crystal's structure and ground state.", "r²SCAN can give a metal moments that are too large, or that the real one lacks, and can choose the wrong order."], "values": {"sites": {"Ti1": {"Vzz_1e21_V_per_m2": 0.47, "asymmetry": 0.0, "isotope": "49Ti", "quadrupole_coupling_size_MHz": 2.8, "highest_NQR_line_MHz": 0.599}, "Ti2": {"Vzz_1e21_V_per_m2": 6.01, "asymmetry": 0.08, "isotope": "49Ti", "quadrupole_coupling_size_MHz": 35.9, "highest_NQR_line_MHz": 7.69}, "Ti3": {"Vzz_1e21_V_per_m2": 2.83, "asymmetry": 0.02, "isotope": "49Ti", "quadrupole_coupling_size_MHz": 16.9, "highest_NQR_line_MHz": 3.63}, "Ti4": {"Vzz_1e21_V_per_m2": 0.66, "asymmetry": 0.77, "isotope": "49Ti", "quadrupole_coupling_size_MHz": 3.95, "highest_NQR_line_MHz": 0.792}, "Ti5": {"Vzz_1e21_V_per_m2": 3.51, "asymmetry": 0.02, "isotope": "49Ti", "quadrupole_coupling_size_MHz": 21.0, "highest_NQR_line_MHz": 4.49}, "Ir1": {"Vzz_1e21_V_per_m2": -1.2, "asymmetry": 0.0, "Vzz_axis": "along c (along its bonds to Al and Ti)", "isotope": "191Ir", "quadrupole_coupling_size_MHz": 23.7, "highest_NQR_line_MHz": 11.9}, "Ir2": {"Vzz_1e21_V_per_m2": -1.25, "asymmetry": 0.0, "Vzz_axis": "along c", "isotope": "191Ir", "quadrupole_coupling_size_MHz": 24.7, "highest_NQR_line_MHz": 12.3}, "Ir3": {"Vzz_1e21_V_per_m2": -2.79, "asymmetry": 0.19, "Vzz_axis": "at 41° to its shortest bond (to Al)", "isotope": "191Ir", "quadrupole_coupling_size_MHz": 55.1, "highest_NQR_line_MHz": 27.7}, "Ir4": {"Vzz_1e21_V_per_m2": -4.24, "asymmetry": 0.54, "Vzz_axis": "along its bonds to Al and Ti", "isotope": "191Ir", "quadrupole_coupling_size_MHz": 83.7, "highest_NQR_line_MHz": 43.9}, "Al1": {"Vzz_1e21_V_per_m2": -0.97, "asymmetry": 0.0, "isotope": "27Al", "quadrupole_coupling_size_MHz": 3.45, "highest_NQR_line_MHz": 1.04}, "Al2": {"Vzz_1e21_V_per_m2": 2.36, "asymmetry": 0.0, "isotope": "27Al", "quadrupole_coupling_size_MHz": 8.35, "highest_NQR_line_MHz": 2.5}, "Al3": {"Vzz_1e21_V_per_m2": 4.71, "asymmetry": 0.0, "isotope": "27Al", "quadrupole_coupling_size_MHz": 16.7, "highest_NQR_line_MHz": 5.01}, "Al4": {"Vzz_1e21_V_per_m2": 0.98, "asymmetry": 0.32, "isotope": "27Al", "quadrupole_coupling_size_MHz": 3.46, "highest_NQR_line_MHz": 1.02}, "Al5": {"Vzz_1e21_V_per_m2": 4.86, "asymmetry": 0.08, "isotope": "27Al", "quadrupole_coupling_size_MHz": 17.2, "highest_NQR_line_MHz": 5.16}}}, "structure": {"cell": {"a": 8.682, "c": 21.374}, "sites": [["Ti", "3a", 0, 0, 0], ["Ti", "9b", 0.1249, 0.8751, 0.3412], ["Ti", "9b", 0.1406, 0.8594, 0.6928], ["Ti", "9b", 0.1703, 0.8297, 0.8305], ["Ti", "9b", 0.1996, 0.8004, 0.2177], ["Ir", "3a", 0, 0, 0.1228], ["Ir", "3a", 0, 0, 0.6261], ["Ir", "9b", 0.1648, 0.8352, 0.9553], ["Ir", "9b", 0.1686, 0.8314, 0.4572], ["Al", "3a", 0, 0, 0.2422], ["Al", "3a", 0, 0, 0.4521], ["Al", "3a", 0, 0, 0.7766], ["Al", "9b", 0.1601, 0.8399, 0.0831], ["Al", "9b", 0.2079, 0.7921, 0.5708]], "relaxed_in": "r²SCAN", "starting_structure": "a guess, made by putting other elements into another crystal's structure, and relaxing or resizing it with learned potentials"}, "ground_state": {"method": "r²SCAN", "program": "dft", "energy_above_hull_meV_per_atom": 0, "magnetic_order": "ferrimagnetic"}, "notes_on_the_results": {"notes": ["By Löwdin's projections in the DFT code, Ir2's d orbitals hold 7.89 electrons, and dxy + dx²−y² − (dxz + dyz)/2 − dz² is −0.01, with z along the axis of Vzz; Ir3's d orbitals hold 8.01 electrons, and dxy + dx²−y² − (dxz + dyz)/2 − dz² is +0.05, with z along the axis of Vzz; Ir4's d orbitals hold 8.04 electrons, and dxy + dx²−y² − (dxz + dyz)/2 − dz² is 0.00, with z along the axis of Vzz. These counts move charge from anions to cations, so they compare only between sites with like neighbours, and to about 0.03 electron. A positive imbalance makes Vzz more positive, but uneven p orbitals, which aren't counted, often outweigh it.", "The gradient at Ir1, Ir2, Ir3 and Ir4 is less sure than the known error says.", "At Ti1, Ti2, Ti3, Ti4, Ti5, Al1, Al2, Al3, Al4 and Al5, a coarser mesh of k-points may change the gradient by up to a quarter, or by 0.04 × 10²¹ V/m² where it is small."]}, "run_times": {"this_property": ["r²SCAN single point with electric field gradients (30 atoms, 6×6×6 k-mesh, spin-polarised): 6.0 min on 16 vCPUs (Intel Xeon).", "r²SCAN single point with electric field gradients on a coarser k-mesh as a check (30 atoms, 5×5×5 k-mesh, spin-polarised): 3.8 min on 4 vCPUs (Intel Xeon).", "r²SCAN single point (30 atoms, 6×6×6 k-mesh, spin-polarised): 3.9 min on 16 vCPUs (Intel Xeon).", "Together these used 2.9 vCPU-hours."]}}